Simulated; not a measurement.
{"formula": "Ca3SiO5", "space_group": "R3m", "property": "surface energy and band edges", "of": {"face": "(1 0 -1 4)", "terminations": ["half a plane of Ca, with 2 O at 0.19 Å beneath it as cut", "half a plane of Ca, with O at 0.19 Å beneath it as cut"]}, "method": {"name": "r²SCAN on a slab", "program": "dft"}, "notes": ["The cut leaves half of one plane on each side, and a face that ends in a whole plane can have very different values.", "The cut breaks 21.5 Ca–O (2.34 to 2.49 Å) bonds per nm², for the two new faces together.", "The slab's two sides differ, so its energy and stress are their means, and any pair of numbers is in the order of the terminations.", "The slab is bare and stoichiometric. A learned potential (PET-OMat) chose its cut.", "The remaining notes are on the crystal's structure and ground state.", "The gap in r²SCAN is typically 20 to 30% too narrow, by our tests."], "caution": "Some of these results are doubtful; see the notes after them.", "structure": {"cell": {"a": 7.119, "c": 25.142}, "sites": [["Ca", "9b", 0.1504, 0.8496, 0], ["Ca", "9b", 0.1663, 0.8337, 0.7769], ["Ca", "9b", 0.1829, 0.8171, 0.5547], ["Si", "3a", 0, 0, 0.2239], ["Si", "3a", 0, 0, 0.4379], ["Si", "3a", 0, 0, 0.6587], ["O", "3a", 0, 0, 0.059], ["O", "3a", 0, 0, 0.1595], ["O", "3a", 0, 0, 0.3721], ["O", "3a", 0, 0, 0.5928], ["O", "3a", 0, 0, 0.8294], ["O", "3a", 0, 0, 0.945], ["O", "9b", 0.1239, 0.8761, 0.6816], ["O", "9b", 0.125, 0.875, 0.4599], ["O", "9b", 0.208, 0.792, 0.9109]], "relaxed_in": "r²SCAN", "starting_structure": "a calculated one from the Materials Project", "slab": {"atoms": 135, "thickness_A": 22.0, "surface_cell": {"a": 7.12, "b": 11.74, "gamma": 90.0}}}, "values": {"mean_surface_energy_J_per_m2": null, "ionisation_energy_eV": null, "electron_affinity_eV": null}, "ground_state": {"method": "r²SCAN", "program": "dft", "energy_above_hull_meV_per_atom": 52, "magnetic_order": "none"}, "notes_on_the_results": {"notes": ["As cut, the slab has an electric field inside, from a polar cut or from charge that passes between its sides, and it wasn't relaxed. Another termination of this face needn't have one. Such a field tilts a slab's levels, and makes its energy depend on its thickness. So its figures are unreliable, and none is given as a value.", "The remaining notes are on the crystal's structure and ground state.", "Another structure of this formula, one from the Materials Project in space group P-1, lies 36 meV per atom below the crystal."], "on_the_method": {"known_error": "None applies, since it gives no value."}}, "run_times": {"this_property": ["The learned potential PET-OMat, first guess at the structure, which DFT may not use (27 atoms): 10 s on 4 vCPUs (AMD EPYC).", "The learned potential PET-OMat, screening and relaxations of candidate slabs, 4 runs (at most 128 atoms): from 4.5 min (1 face) to 13 min (12 faces) on 16 vCPUs, summing to 28 min.", "r²SCAN single point, 18 runs: from 11 s (54 atoms, 18 k-points) to 11 min (162 atoms, 6 k-points, cell with vacuum) on 16 vCPUs, summing to 75 min.", "r²SCAN single point, 3 runs: from 17 s (27 atoms, 36 k-points) to 56 s (27 atoms, 45 k-points) on 4 vCPUs, summing to 1.8 min.", "r²SCAN single point, 4 runs (cell with vacuum): from 10 min (135 atoms, 40 k-points) to 28 min (162 atoms, 40 k-points) on 32 vCPUs (AMD EPYC), summing to 76 min.", "r²SCAN relaxation in a fixed cell, 4 runs (cell with vacuum): from 94 s (54 atoms, 6 k-points, 5 steps) to 1.8 h (162 atoms, 4 k-points, 38 steps) on 16 vCPUs, summing to 2.2 h.", "r²SCAN single point with band energies, 2 runs (bands at 14 k-points, cell with vacuum): 2.4 min (81 atoms, 9 k-points) and 44 min (162 atoms, 6 k-points) on 16 vCPUs (AMD EPYC).", "r²SCAN single point with band energies, 2 runs (27 atoms, bands at 1 k-point): 14 s (16 k-points) and 17 s (25 k-points) on 4 vCPUs (Intel Xeon).", "HSE06 single point, 2 runs: 40 s (27 atoms, 16 k-points) and 32 min (54 atoms, 4 k-points, cell with vacuum) on 16 vCPUs.", "Together these used 124 vCPU-hours.", "These runs were for 6 cuts of its faces together."]}}